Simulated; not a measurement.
{"formula": "Bi6ZrO12", "space_group": "R-3", "property": "relaxed structure and formation energy", "method": {"name": "r²SCAN", "program": "dft", "known_error": "On oxides and halides in our tests, it missed measured formation enthalpies by 0.07 eV per atom and volumes by 1% on average. Its competing phases and elements may have used any of our builds. Put on one zero, their energies agreed within 0.13 meV per atom in nine of ten, but about one magnetic run in fifty ended in another state."}, "notes": ["A learned potential took the relaxation's first steps, and DFT finished it. No distortion of lower symmetry was looked for, except any that an order of spins or orbitals brings, so the crystal may be unstable against one.", "The hull is built from a list of measured and predicted phases of these elements, in the same method. Most of those were relaxed by a learned potential and then loosely by DFT, which in a few left the potential's cell as it was.", "In our tests the cohesive energies of 22 transition metals missed by 0.4 eV per atom on average, and a compound carries its elements' errors in proportion.", "Without spin–orbit coupling, which lowers free atoms of Tl, Pb, Bi and Po, the cohesive energy is too high.", "The states at the Fermi level are averaged over about 0.1 eV.", "A label such as O1 counts that element's sites, in the structure's order.", "The formation energy is relative to rhombohedral Bi, ω-Zr (lower in r²SCAN than its usual form) and O₂ molecules.", "Our list of phases has no other structure of this formula, so none was compared.", "Without a U, r²SCAN can turn an insulating oxide or halide with moments into a metal.", "r²SCAN can give a metal moments that are too large, or that the real one lacks, and can choose the wrong order."], "caution": "Some of these results are doubtful; see the notes after them.", "structure": {"cell": {"a": 10.237, "c": 9.611}, "sites": [["Bi", "18f", 0.0451, 0.2464, 0.6649], ["Zr", "3a", 0, 0, 0], ["O", "18f", 0.0395, 0.1898, 0.8827], ["O", "18f", 0.0378, 0.2056, 0.3824]], "relaxed_in": "r²SCAN", "before_relaxation": {"source": "a calculated one from the Alexandria database", "space_group": "R-3", "cell": {"a": 10.301, "c": 9.659}, "sites": [["Bi", "18f", 0.045, 0.2513, 0.6593], ["Zr", "3a", 0, 0, 0], ["O", "18f", 0.0364, 0.1922, 0.8849], ["O", "18f", 0.0378, 0.2115, 0.3882]]}}, "values": {"formation_energy_eV_per_atom": -1.531, "energy_above_hull_meV_per_atom": 91, "cohesive_energy_eV_per_atom": 4.34, "band_gap_eV": 0.0, "states_at_fermi_level_per_eV_per_atom": 0.37, "unenhanced_sommerfeld_coefficient_mJ_per_K2_per_mol_of_atoms": 0.88, "density_g_per_cm3": 8.78, "volume_Å3_per_atom": 15.3, "magnetic_order": "ferromagnetic", "kind_of_order_is_decided_in_this_method": false, "net_moment_μB_per_formula_unit": 1.97, "formation_energy_with_spin_orbit_eV_per_atom": -1.381, "band_gap_with_spin_orbit_eV": 0.0, "states_at_fermi_level_with_spin_orbit_per_eV_per_atom": 0.41, "dimensions_of_bonding": 3, "is_polar": false, "nearest_neighbours_Å": {"Zr–O": 2.1, "Bi–O": 2.16}, "neighbours": {"Bi": "7 O (3 at 2.16 to 2.21 and 4 at 2.50 to 2.74 Å)", "Zr": "6 O at 2.10 Å [ZrO₆ octahedron, angles 86 to 94°]", "O1": "1 Zr at 2.10 Å and 3 Bi (1 at 2.16, 1 at 2.66 and 1 at 2.71 Å)", "O2": "4 Bi (2 at 2.21, 1 at 2.50 and 1 at 2.74 Å, the nearest two 132° apart)"}, "shortest_distances_of_other_pairs_Å": {"Bi–Bi": 3.79, "Bi–Zr": 3.81}, "lowest_mixture_of_other_formulas": [{"formula": "Bi4O7", "space_group": "P-1", "share_of_atoms": 0.579, "formation_energy_eV_per_atom": -1.197, "structure_is_from": "the Materials Project"}, {"formula": "Bi2O3", "space_group": "P2_1/c", "share_of_atoms": 0.263, "formation_energy_eV_per_atom": -1.284, "structure_is_from": "the Materials Project"}, {"formula": "ZrO2", "space_group": "P2_1/c", "share_of_atoms": 0.158, "formation_energy_eV_per_atom": -3.742, "structure_is_from": "the Materials Project"}], "energy_above_that_mixture_meV_per_atom": 91}, "notes_on_the_results": {"notes": ["The values with spin–orbit coupling rest on a further run, with no atom moved and the spins started along c. All the others leave it out. In our tests on four compounds of Pb, formation energies lay 0.12 eV per atom below measured enthalpies on average without the coupling, and 0.03 below with it. The coupling's change in the states at the Fermi level is only rough, above all near a band's edge, since its tetrahedra aren't corrected for the bands' curvature.", "Through its 7 O, Bi shares edges with 8 Bi and 1 Zr, and corners with 2 Bi and 1 Zr. Through its 6 O, Zr shares edges with 6 Bi, and corners with 6 Bi.", "The magnetic order is undecided, since the lowest states are too close to rank with confidence.", "Its Fermi level lies about 0.3 eV below a gap of about 3.1 eV, with 2 holes between them for every 19 atoms.", "By the formula's charges, its Bi has a partly filled s shell, so in the real crystal those ions may split into two valences, and have no moments. In our tests the lowest forms of BaBiO₃, SrBiO₃ and BiO₂ had two Bi sites and no moments."]}, "run_times": {"relaxation_and_ground_state": ["The learned potential PET-MAD, first guess at the structure, which DFT may not use (19 atoms): 10 s on 4 vCPUs (AMD EPYC).", "r²SCAN single point, 2 runs (19 atoms): 7 s (81 k-points, light settings) and 15 s (54 k-points, spin-polarised) on 4 vCPUs (AMD EPYC).", "r²SCAN single point, 9 runs: from 6 s to 28 s (both of those: 19 atoms, 81 k-points, spin-polarised, light settings) on 16 vCPUs (AMD EPYC), summing to 2.1 min.", "r²SCAN relaxation (19 atoms, 162 k-points, spin-polarised, 7 steps): 27 s on 16 vCPUs (AMD EPYC).", "r²SCAN single point with band energies, 3 runs (19 atoms, 320 k-points, spin-polarised): from 16 s (bands at 57 k-points) to 26 s (bands at 62 k-points) on 16 vCPUs (AMD EPYC), summing to 65 s.", "r²SCAN single point with density of states (19 atoms, 81 k-points, 648-point k-mesh for the density of states, spin-polarised): 18 s on 16 vCPUs (AMD EPYC).", "r²SCAN+SOC single point with density of states (19 atoms, 81 k-points, 648-point k-mesh for the density of states): 3.1 min on 16 vCPUs (AMD EPYC).", "Together these used 1.9 vCPU-hours."]}}